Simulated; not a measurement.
{"formula": "PtO2", "space_group": "Pnnm", "property": "core-level shift in X-ray photoemission", "of": {"line": "Pt 4f", "reference": "platinum, in space group 225"}, "method": {"name": "r²SCAN without spin–orbit coupling, with a core electron taken out of one atom in a supercell of 48 atoms, and the valence electrons relaxed (ΔSCF). Our own script subtracts the reference crystal's result", "program": "VASP 6.6.1, with our DFT code and pydefect 0.10.1 for a charged supercell's images", "known_error": "In our tests on 16 lines of oxides with a gap, 11 shifts were 0.4 to 1.5 eV above the measured ones, by 1.1 on average, and the others, which were Ti's and those of the narrow-gap Bi₂O₂Se, were up to 0.8 below them."}, "notes": ["The hole leaves the supercell charged. The screening part includes a correction of +0.19 eV for its periodic images, with the electrons' permittivity of 13.2 to 14.1 that our DFT code gives in r²SCAN.", "Counted from the valence band's top, as the known error's measurements of such crystals are too, a shift tells as much of that top as of the atom's charge. Counted from the Fermi level, as most spectra are, the line would lie higher by up to that top's real distance from the conduction band. The top is r²SCAN's, whose error differs between kinds of state, so a small shift between two crystals with unlike tops may be the functional's.", "A positive shift is a higher binding energy than the reference's. The initial-state part is from the level's depth in the ground state, and the screening part is positive where the hole is screened less well than in the reference. Satellites, vibrations and surfaces are left out.", "The level's depth is from the crystal's own cell, and the screening part from two runs of the supercell with the same settings, with the hole and without. There the hole's atom is a species of its own, and the others may have softer PAW files.", "The reference was calculated at its measured structure.", "The remaining notes are on the crystal's structure and ground state.", "The measured crystal that matches it was made under high pressure, and may be only metastable at normal pressure."], "caution": "The crystal's structure or ground state is in some doubt; see the notes after the results.", "structure": {"cell": {"a": 4.53, "b": 4.51, "c": 3.147}, "sites": [["Pt", "2a", 0, 0, 0], ["O", "4g", 0.2621, 0.3578, 0]], "relaxed_in": "r²SCAN", "starting_structure": "a measured one from the Crystallography Open Database"}, "values": {"binding_energy_from_the_valence_band_top_eV": 73.56, "binding_energy_shift_eV": 2.49, "initial_state_part_eV": 1.48, "screening_part_eV": 1.01, "counted_from": "the valence band's top", "reference_counted_from": "the Fermi level"}, "ground_state": {"method": "r²SCAN", "program": "our DFT code", "energy_above_hull_meV_per_atom": 0, "magnetic_order": "none"}, "notes_on_the_results": {"notes": ["The remaining notes are on the crystal's structure and ground state.", "In our tests on compounds of Rh, Ir, Pd, Pt or Au with oxygen or a halogen, so narrow a gap in r²SCAN was typically 45 to 65% narrower than HSE06's, which may itself be too wide."]}, "run_times": {"this_property": ["Our DFT code, r²SCAN DFPT permittivity and Born charges with their ground state (6 atoms, 504 k-points, 2,016-point k-mesh for the field's response in a reduced basis): 1.9 min on 16 vCPUs (Intel Xeon).", "pydefect, image-charge correction: 2 s on 4 vCPUs (AMD EPYC).", "Its runs, timed or not, include those on its reference."]}}